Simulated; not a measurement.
{"formula": "RbCoC4O4", "space_group": "C2/c", "property": "band gap", "method": {"name": "HSE06, without phonons or spin–orbit coupling, but for the values that name the coupling", "program": "dft", "known_error": "In our tests on eight compounds of Cr, Fe, Co or Ni without moments, HSE06's gap was always wider than the measured one, by 0.5 to 2.3 eV, about as much as it lay above plain r²SCAN's."}, "notes": ["If this gap lies between the filled and the empty d levels of Co, HSE06 may overstate it, since in pyrite it sets such levels over 1 eV farther apart than GW does (Zhang and Jiang, 2021, Front. Chem. 9, 747972).", "HSE06's band edges were sought on its k-mesh, at points where the ground state's bands lie at or near their edges, and where its own levels pointed to a narrower gap. So a place that symmetry doesn't fix is usually taken from those bands, and is only rough.", "Coordinates of k are in the reciprocal axes of the conventional cell."], "structure": {"cell": {"a": 22.287, "b": 5.852, "c": 14.389, "beta": 125.71}, "sites": [["Rb", "8f", 0.1721, 0.045, 0.0607], ["Co", "8f", 0.1243, 0.2909, 0.2626], ["C", "8f", 0.0393, 0.1674, 0.1566], ["C", "8f", 0.1081, 0.4573, 0.3465], ["C", "8f", 0.1518, 0.4851, 0.2033], ["C", "8f", 0.1863, 0.0722, 0.3421], ["O", "8f", 0.0176, 0.0887, 0.4122], ["O", "8f", 0.0969, 0.4276, 0.9001], ["O", "8f", 0.1711, 0.3782, 0.6672], ["O", "8f", 0.2261, 0.077, 0.8976]], "relaxed_in": "r²SCAN", "starting_structure": "a measured one from the Crystallography Open Database"}, "values": {"band_gap_eV": 5.12, "gap_type": "direct", "valence_top_at": "near k = (0.11, 0.41, 0)", "conduction_bottom_at": "near k = (0.11, 0.41, 0)", "least_direct_gap_eV": 5.12, "band_gap_with_spin_orbit_eV": 5.12}, "ground_state": {"method": "r²SCAN", "program": "dft", "energy_above_hull_meV_per_atom": 257, "band_gap_eV": 4.2, "magnetic_order": "none"}, "notes_on_the_results": {"notes": ["The valence bands are as high at the zone-boundary point k = (0.5, 0.5, −0.5), to within 0.01 eV.", "The conduction bands are as low at a point near k = (1, 0.38, 0), to within 0.01 eV.", "Spin–orbit coupling doesn't change the gap in r²SCAN on this structure, and so is taken not to change HSE06's."]}, "run_times": {"this_property": ["HSE06 single point with band energies (40 atoms, 12 k-points, bands at 5 k-points): 34 s on 32 vCPUs (AMD EPYC).", "r²SCAN+SOC single point with band energies (40 atoms, 12 k-points, with a search for the band edges over many further k-points): 53 s on 16 vCPUs (AMD EPYC).", "Together these used 32 vCPU-minutes.", "Of these, the runs added for a study of the band edges with spin–orbit coupling (methods run: r²SCAN+SOC) used 14 vCPU-minutes.", "A calculation may also rest on runs that weren't added for it."]}}